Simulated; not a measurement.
{"formula": "Rh4IrAl5", "space_group": "P4/mmm", "property": "Bader charges", "method": {"name": "r²SCAN, with Bader's analysis of the density", "program": "our DFT code", "known_error": "In our tests on over 100 crystals, our DFT code's and VASP's mean charges of an element differed by 0.01 e in the median, and by about 0.3 e at most, in perchlorates, where our DFT code's match a calculation with all the electrons."}, "notes": ["Sites are numbered by element in the order of the structure's list, and are given only where an element's atoms differ by 0.05 e or more.", "A Bader charge is not an oxidation state: in a salt it's usually smaller, and in an alloy it also counts how the atoms share the space.", "Our own script averages the atoms' charges, and gives any maximum of the density on a bond between two like atoms of a non-metal or metalloid to those atoms.", "Electrons between the atoms, as in an electride, count as an atom's unless the density has a maximum there.", "The values leave out spin–orbit coupling."], "structure": {"cell": {"a": 2.98, "c": 14.914}, "sites": [["Rh", "2g", 0, 0, 0.2007], ["Rh", "2g", 0, 0, 0.4002], ["Ir", "1a", 0, 0, 0], ["Al", "1d", 0.5, 0.5, 0.5], ["Al", "2h", 0.5, 0.5, 0.1015], ["Al", "2h", 0.5, 0.5, 0.3007]], "relaxed_in": "r²SCAN", "starting_structure": "a calculated one from the Open Quantum Materials Database"}, "values": {"mean_charges_e": {"Rh": -2.07, "Ir": -2.4, "Al": 2.14}, "charges_of_unlike_sites_e": {"Rh1": -2.05, "Rh2": -2.1, "Al1": 2.09, "Al2": 2.2, "Al3": 2.09}, "mean_basin_volumes_Å3": {"Rh": 21.3, "Ir": 23.2, "Al": 4.8}}, "ground_state": {"method": "r²SCAN", "program": "our DFT code", "energy_above_hull_meV_per_atom": 1, "magnetic_order": "none"}, "run_times": {"this_property": ["Our DFT code, r²SCAN single point with Bader charges (10 atoms, 676 k-points): 19 s on 4 vCPUs (AMD EPYC)."]}}